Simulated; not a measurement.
{"formula": "BiInSe3", "space_group": "Cmc2_1", "property": "point defect", "of": {"defect": "Bi vacancy"}, "method": {"name": "r²SCAN+rVV10 supercell at one k-point, searched from several starting structures in PBEsol, corrected for its size, and set against HSE06's band edges", "program": "VASP 6.6.1, with our DFT code for the band edges and the permittivity, and pydefect 0.10.1 for the correction"}, "notes": ["Charges from +3 to −3 were calculated, in a supercell of 50 atoms whose images lie 10.6 Å apart. There, at one mean-value k-point, away from Γ, VASP relaxed 54 defect structures with PBEsol, and then, with r²SCAN+rVV10, the best at each charge that the defect held. A relaxation stops, often at its first step in the second functional, once it is predicted to gain under 4 meV more in the first or 8 meV in the second, and that gain is counted. One that runs out of steps may have up to 50 meV left. The size correction (after Kumagai and Oba) uses a static permittivity taken as 11 to 32 by axis. In our DFT code's perturbation theory with r²SCAN a polar vibration is too near zero in frequency to fix the permittivity, and that vibration is taken as real and very soft.", "Only the nearest neighbours are listed, so longer bonds may be left out.", "The remaining notes are on the crystal's structure and ground state.", "Without spin–orbit coupling, the gap in r²SCAN+rVV10 of a compound of Pb, Bi or Po can be far wider than the real one, as it is in PbTe and Bi₂Te₃.", "With spin–orbit coupling a gap in r²SCAN+rVV10 is usually too narrow, so it needn't be nearer the real one than the gap without."], "caution": "Some of these results are doubtful; see the notes after them.", "values": {"host_band_gap_eV": 1.49, "stable_charges": [1, -3], "further_charges_may_be_stable": true, "transition_levels": [{"charges": "+1/-3", "above_valence_band_eV": 0.67, "below_conduction_band_eV": 0.81}], "formation_energy_with_fermi_level_at_valence_band_top_eV": {"+1": 0.69, "0": 1.75, "-1": 2.23, "-3": 3.38}, "formation_energy_with_fermi_level_in_mid_gap_eV": 1.15, "growth_for_these_energies": {"favours_the_defect": "most", "chemical_potentials_from_elements_at_0_K_eV": {"Bi": -1.1}, "in_equilibrium_with": ["the phases into which the crystal would decompose, in its place", "elemental Se", "solid Bi₂Se₃ from the Materials Project"]}, "opposite_growth": {"chemical_potentials_from_elements_at_0_K_eV": {"Bi": -0.17}, "in_equilibrium_with": ["the phases into which the crystal would decompose, in its place", "solid Bi₂Se₃ from the Materials Project", "solid In₂Se₃ (structure by analogy)", "solid BiIn₂Se₄ (structure by analogy)"], "adds_to_formation_energy_eV": 0.93}}, "structure": {"cell": {"a": 3.973, "b": 20.005, "c": 7.055}, "sites": [["Bi", "4a", 0, 0.1527, 0], ["In", "4a", 0, 0.3497, 0.0138], ["Se", "4a", 0, 0.0824, 0.3436], ["Se", "4a", 0, 0.2397, 0.6437], ["Se", "4a", 0, 0.4256, 0.3335]], "relaxed_in": "r²SCAN+rVV10", "starting_structure": "a calculated one from the Alexandria database"}, "ground_state": {"method": "r²SCAN+rVV10", "program": "our DFT code", "energy_above_hull_meV_per_atom": 24, "magnetic_order": "none"}, "notes_on_the_results": {"notes": ["Aligned by the mean electrostatic potential, HSE06's valence-band top lies 0.15 eV below r²SCAN+rVV10's, and its conduction-band bottom 0.12 eV above r²SCAN+rVV10's, whose gap is 1.22 eV with the supercell's settings. These values leave out spin–orbit coupling, which narrows the ground state's gap by 0.30 eV. Unless it is said below, a deep level stays put while those edges move, so its depth changes by that edge's shift.", "The level (+1/−3) takes more than one electron at once (negative U), and there the charge 0 lies 0.39 eV higher, −1 lies 0.20 eV higher and −2 lies 0.14 eV higher with its hole self-trapped (and its self-interaction taken out).", "At a charge of −3, its 6 nearest Se (at first 2.79 to 3.10 Å away) move by up to 0.1 Å outwards and 0.4 Å inwards. At a charge of +1, one Se atom nearby moves 2.6 Å, into the empty site, and then has 2 Se at 2.43 Å.", "At a charge of −1 it or the atoms near it can rearrange, but the best such structure that was found misses being stable by 0.20 eV where it comes nearest: one Se atom nearby moves 1.6 Å towards the site, and then has 1 Se at 2.37 Å and 1 Bi at 2.83 Å.", "These energies put the crystal 24 meV per atom above its competing phases of other formulas, which is within the functional's error, so it is taken as level with them, which narrows the chemical potentials' range or fixes them.", "The following capture's numbers are only for information, and aren't settled, since one of its two states is never stable. At a charge of −2 the defect can capture an electron from the conduction-band bottom, which frees 0.95 eV. The atoms then move, by 5.5 amu^½ Å in mass-weighted distance, and give 0.29 eV to phonons, so the emission peaks at 0.66 eV. Of that relaxation, 0.12 eV is the correction for the cell's size, mostly for the ions' polarisation beyond it. The motion and its forces are only those within the cell. By the forces that set off that motion, the phonons' mean energy is 19 meV, and so the Huang–Rhys factor is 16. That makes the band 0.18 eV wide at half its height in the cold, and 0.30 eV at 300 K. The two states' parabolas cross 0.37 eV up, which is the classical barrier to capture without light. Any error in HSE06's gap passes into these energies. This capture is at the level (−2/−3), 0.53 eV above the valence-band top and 0.95 eV below the conduction-band bottom. That isn't among the levels above, since the state at a charge of −2 misses being stable by 0.14 eV where it comes nearest. In that state the hole traps itself. 58% of its orbital is on one Se, with 12% on another Se nearby. The first Se's 2 bonds to In, of 2.57 Å, lengthen by 0.10 Å. The Se moves 0.39 Å relative to those neighbours.", "At a charge of −1 at least one starting structure didn't settle, or rearranged the whole cell, and is left out. At a charge of −1 or above, the vacancy's holes can bond the anions around it in many ways. So further starting structures brought those anions together, or moved one towards the empty site. The most promising new structures, if any, were also relaxed in r²SCAN+rVV10, and count where it finds them clearly lower. A still lower one isn't ruled out.", "These further numbers aren't settled. A state at a charge of +2 isn't counted, since this method can't put a further, loosely held hole on the same footing as the trapped first one. If it is counted, then by r²SCAN+rVV10's own states, at +3, +2, +1, 0, −1, −2 and −3, without the trapped one, (+2/+1) lies 0.06 eV above the valence-band top.", "With the Fermi level at the valence-band top, the formation energy is 2.85 eV at a charge of −2. By these runs that charge is never stable.", "With the Fermi level less than 0.36 eV below the conduction-band bottom its energy is below zero, so it would form until it had pushed the Fermi level back.", "The remaining notes are on the crystal's structure and ground state.", "Another structure of this formula, one built by analogy in space group P2_1/m, lies 22 meV per atom below the crystal."], "on_the_method": {"known_error": "This sort of defect wasn't checked systematically, but donors' levels deeper than 0.1 eV were 0.4 eV from measured ones on average, and anion vacancies' 0.6 eV; formation energies were 0.5 eV off for Schottky and Frenkel pairs, nearly all in halides, and a like calculation of neutral oxygen vacancies was 0.8 eV off."}}, "run_times": {"this_property": ["Our DFT code, r²SCAN single point, 2 runs (10 atoms): 12 s (36 k-points) and 31 s (144 k-points) on 4 vCPUs (AMD EPYC).", "Our DFT code, r²SCAN single point with band energies, 2 runs (10 atoms, 36 k-points): 19 s (bands at 15 k-points) and 38 s (bands at 66 k-points) on 4 vCPUs (AMD EPYC).", "Our DFT code, HSE06 single point with band energies (10 atoms, 80 k-points, bands at 5 k-points): 4.4 min on 16 vCPUs (AMD EPYC).", "Our DFT code, r²SCAN single point with band energies (10 atoms, 80 k-points, bands at 4 k-points): 18 s on 4 vCPUs (Intel Xeon).", "Our DFT code, r²SCAN DFPT Γ-point phonons, permittivity and Born charges with their ground state (10 atoms, 60 k-points, 270-point k-mesh for the density and further k-points of its own for the field's response): 83 s on 16 vCPUs (AMD EPYC).", "pydefect, finite-size charge corrections, 66 runs: 2 to 6 s each on 4 vCPUs, summing to 3.4 min.", "Its runs, timed or not, include those on the perfect crystal, and any on an element, but not those behind its hull of competing phases."]}}